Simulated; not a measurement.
{"formula": "LaBr3", "space_group": "P6_3/m", "property": "relaxed structure and ground state", "method": {"name": "r²SCAN+rVV10", "program": "dft", "in_general": "The crystal is relaxed with density functional theory in a plane-wave PAW code, using r²SCAN+rVV10, with spin. That is r²SCAN, a meta-GGA functional, with the nonlocal rVV10 term for dispersion forces. DFT starts from a learned potential's guess (PET-MAD or PET-OMat) where that lies near the starting structure, and from the starting structure too where the guess goes far. A few collinear magnetic orders are tried wherever a moment survives, and the relaxation keeps the starting symmetry unless such an order lowers it. All this is at 0 K, for perfectly ordered crystals, without zero-point energy, spin–orbit coupling or a Hubbard U."}, "structure": {"cell": {"a": 7.964, "c": 4.509}, "sites": [["La", "2c", "1/3", "2/3", 0.25], ["Br", "6h", 0.3841, 0.086, 0.25]], "relaxed_in": "r²SCAN+rVV10", "starting_structure": "a measured one from the Crystallography Open Database", "before_relaxation": {"space_group": "P6_3/m", "cell": {"a": 7.965, "c": 4.512}, "sites": [["La", "2c", "1/3", "2/3", 0.25], ["Br", "6h", 0.3851, 0.0863, 0.25]]}}, "values": {"volume_Å3_per_atom": 30.96, "density_g_per_cm3": 5.08, "formation_energy_eV_per_atom": -2.301, "cohesive_energy_eV_per_atom": 4.47, "band_gap_eV": 3.61, "least_direct_gap_eV": 3.61, "magnetic_order": "none"}, "measured": ["Measured at an unlisted temperature: a = 7.965 Å and c = 4.512 Å (Krämer et al., Zeitschrift für anorganische und allgemeine Chemie 575, 61, 1989; COD 1540318). The relaxed volume is 0.1% smaller. In the measured cell, the relaxed fractional coordinates put every atom within 0.01 Å of its measured place."], "notes_on_the_results": {"notes": ["Relaxed LaBr₃: space group P6_3/m, 8 atoms in the primitive cell, 30.96 Å³ per atom, 5.08 g/cm³", "Neighbours: La has 9 Br (6 at 3.10 and 3 at 3.16 Å) [LaBr₉ tricapped trigonal prism]. Br has 3 La (2 at 3.10 and 1 at 3.16 Å).", "Formation energy: −2.301 eV per atom, from double hcp La (space group P6_3/mmc) and solid Br₂ (space group Cmce).", "Magnetism: no moments survive from a start with parallel spins.", "Band gap (r²SCAN+rVV10): 3.61 eV, direct, at Γ."]}, "run_times": {"this_calculation": ["r²SCAN+rVV10 single point, 2 runs (8 atoms): 10 s (45 k-points, spin-polarised) and 12 s (200 k-points) on 4 vCPUs (Intel Xeon).", "r²SCAN+rVV10 relaxation (8 atoms, 45 k-points, 5 steps): 17 s on 4 vCPUs (Intel Xeon).", "r²SCAN+rVV10 single point with band energies, 2 runs (8 atoms, 45 k-points): 8 s (bands at 9 k-points) and 16 s (bands at 56 k-points) on 4 vCPUs (Intel Xeon).", "Together these used 4.2 vCPU-minutes."]}}